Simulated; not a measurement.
{"material": "amorphous SiO₂/largely crystalline HfO₂ with an oxide layer of 75% Tb and 25% Y", "family": "dipole layers between amorphous silica and largely crystalline hafnia", "design": {"dopant": "Tb", "codopant": "Y", "share": 25}, "added_cations_1e14_per_cm2": {"Tb": 5.44, "Y": 1.81}, "method": "Learned potentials made this structure. NEP89 quenched the two films, and PET-MAD relaxed them, and then, with every mass set to 25 u, melted the middle of the stack at 5000 K, held it at 3200 K for 4.5 ps, cooled it to 1400 K in 9 ps and then to 100 K, and relaxed it. r²SCAN in our DFT code at 500 eV (PAW, Γ point, dipole correction) then relaxed it for up to 12 steps, towards 0.12 eV/Å. Atoms tagged 0 stayed where the potentials put them, and those tagged 2 moved as one body. The undoped stacks' and crystalline oxides' values were calculated beforehand in our DFT code, with the same PAW files. A threshold shift is the vacuum step of a blank, which is the same stack with a layer of HfO₂, less this stack's. The learned potential is poor for open 4f shells, so it melted Y in place of Tb, and only the DFT relaxation tells the two apart. There Tb is trivalent, with its 4f electrons held in the core, so their levels are left out of the gap.", "check_against_measurements": "This method missed its check: for six elements, differences between mean shifts were 0.32 V off, where 0.25 was allowed and predicting no change gives 0.44. That supports a large change's direction, and not its size. The other quantities are unchecked. No measured shift was compared for Tb. Measured with Y alone, in other stacks: −0.14 V for 0.1 nm of its oxide, and −0.22 V for 0.7 nm (Zheng et al., IEEE Transactions on Electron Devices, 2022).", "limits": "There is no silicon channel, gate metal or fixed charge, and the layer was put at the interface by hand. The potentials have no explicit long-range electrostatics. PET-MAD's energies favour large dipoles more than r²SCAN's do, so it probably exaggerates differences between layers. The slab's free faces can set its gap. The melt's height is fixed by an assumed volume for each oxide, which the added thickness mostly repeats.", "note": "This is one small glass. Its step scatters from glass to glass by 0.6 to 1.2 V, depending on the layer, so only the mean of many is a prediction. A state's shares are as our DFT code divides it among the atoms, and another division would give other shares.", "caution": "Some of these results are doubtful; see the notes after them.", "zero_of_the_shifts": "The blank only adds HfO₂ to HfO₂, which should shift nothing, yet its vacuum step lies 0.26 ± 0.05 V from that of the stack with no layer, for an unknown cause. So the zero of these shifts is unsure by about that much, and those from the blank were mostly more negative than the measured ones.", "threshold_shift_of_all_cells_V": {"mean": -0.45, "standard_error": 0.07, "cells": 126, "mean_from_the_stack_with_no_layer": -0.193}, "r2SCAN": {"vacuum_step_hafnia_less_silica_eV": -0.74, "slab_gap_eV": 3.868, "highest_filled_state_shares": {"O": 0.96, "Si": 0.0, "Hf": 0.04, "Tb": 0.0, "Y": 0.0}, "lowest_empty_state_shares": {"O": 0.52, "Si": 0.03, "Hf": 0.26, "Tb": 0.18, "Y": 0.01}, "threshold_shift_V": -0.904, "largest_force_left_eV_per_angstrom": 0.095, "dopants": {"Tb": {"effective_coordination_number": 5.67, "oxygen_bond_angstrom": 2.297, "share_of_its_oxygens_on_Si": 0.48, "share_of_its_oxygens_on_Hf": 0.52}, "Y": {"effective_coordination_number": 5.98, "oxygen_bond_angstrom": 2.295, "share_of_its_oxygens_on_Si": 0.08, "share_of_its_oxygens_on_Hf": 0.83}}, "Si_O_Si_bridges": 42, "oxygens_on_one_Si": 12, "O_O_bonds": 0}, "structure_from_the_learned_potentials": {"cell_angstrom": [10.5, 10.5, 29.0], "elements": "O Si Si O O Si Si O O Si O O Si O O O O O Si O O O O O O O O O Si O O Si O O O Si Si O O O Si O O O Si O O Si O O Si Si Si O Si O O O O Si O O Si Si Si O Si Si O O O O O O Hf O Hf Hf O O O O Hf Hf O Hf O O O O O O Hf Hf O O Hf Hf O O Hf O O Hf Hf O O O O Hf Hf O O Hf O O Hf O O O O O Hf O O Hf O Hf O Hf O O O O Hf O O O Hf O O O O Hf O O Tb O O O O O Y O Tb O Y Tb O Tb Tb O O Tb", "tags": "01110100000101101000111101010101000000001111011110100011100101011101100111221122212122111222121122112212222111121121112212121211122222121122112111111111111111111111", "positions_angstrom": [[0.079, 10.281, 7.557], [5.502, 2.214, 16.034], [8.464, 4.487, 11.332], [0.931, 3.792, 9.76], [1.404, 2.57, 7.353], [6.876, 3.134, 9.117], [5.028, 10.358, 6.921], [2.867, 2.865, 5.243], [10.083, 4.404, 7.576], [9.795, 4.608, 5.965], [2.537, 8.238, 8.325], [9.954, 1.058, 9.78], [1.362, 2.436, 5.731], [7.578, 1.841, 9.81], [5.452, 3.036, 10.023], [9.0, 10.304, 5.398], [8.478, 0.497, 11.948], [5.268, 10.115, 8.5], [1.043, 3.939, 8.153], [8.203, 4.44, 5.614], [8.711, 9.252, 9.261], [4.411, 2.724, 14.86], [2.179, 5.158, 11.659], [1.059, 6.4, 9.793], [4.459, 1.349, 6.617], [3.284, 9.993, 10.318], [0.972, 0.906, 5.341], [5.653, 8.605, 10.701], [0.024, 10.211, 5.919], [4.003, 2.588, 12.332], [4.045, 9.175, 6.388], [5.359, 2.114, 11.416], [6.815, 3.069, 7.397], [0.403, 8.743, 5.398], [2.076, 5.134, 7.758], [9.358, 0.05, 8.609], [3.682, 5.298, 7.98], [0.218, 3.483, 5.204], [10.279, 6.094, 5.515], [7.656, 1.917, 5.278], [3.487, 6.05, 11.154], [0.625, 9.524, 14.744], [9.883, 5.306, 11.363], [1.623, 9.671, 12.363], [0.621, 7.326, 6.138], [3.876, 5.58, 9.61], [4.693, 5.87, 12.228], [4.872, 9.864, 10.066], [5.452, 0.569, 11.009], [2.228, 7.192, 5.927], [0.86, 5.119, 10.712], [4.264, 2.882, 6.089], [7.805, 0.562, 6.143], [8.265, 0.832, 7.688], [2.217, 9.025, 11.033], [9.085, 2.962, 11.678], [7.741, 4.374, 9.828], [6.435, 10.212, 6.139], [4.238, 3.925, 7.346], [1.256, 0.073, 13.623], [4.31, 6.599, 7.226], [7.507, 4.992, 12.514], [3.308, 7.849, 6.936], [3.143, 2.415, 13.818], [1.12, 7.752, 8.96], [0.891, 8.873, 10.102], [7.058, 3.302, 5.826], [8.832, 1.593, 10.816], [2.986, 7.618, 11.303], [5.545, 3.432, 5.209], [0.199, 7.421, 7.723], [6.856, 2.994, 15.534], [9.806, 7.254, 20.173], [5.525, 0.616, 15.816], [4.245, 3.788, 22.27], [0.363, 3.79, 23.744], [0.338, 8.925, 19.62], [3.138, 0.188, 18.391], [5.66, 5.543, 21.787], [3.131, 5.538, 21.982], [2.805, 0.286, 23.792], [1.235, 7.476, 18.442], [6.909, 2.037, 23.37], [0.183, 5.501, 19.452], [8.382, 5.538, 21.982], [6.91, 9.036, 23.37], [2.656, 0.864, 14.036], [4.463, 0.627, 19.924], [9.882, 7.382, 15.623], [8.054, 7.286, 23.794], [5.614, 3.791, 23.742], [5.658, 2.041, 21.785], [5.755, 9.298, 16.442], [1.66, 9.035, 23.372], [2.025, 9.987, 16.848], [4.604, 5.608, 18.01], [1.659, 5.536, 23.372], [4.246, 7.288, 22.271], [4.548, 7.333, 20.223], [7.12, 9.269, 17.902], [1.659, 2.037, 23.37], [0.364, 0.29, 23.743], [7.078, 8.251, 15.335], [9.497, 3.788, 22.27], [9.496, 7.289, 22.27], [0.363, 7.292, 23.746], [0.409, 2.041, 21.786], [0.142, 1.214, 13.644], [9.794, 1.757, 17.949], [0.982, 8.222, 16.56], [8.398, 0.198, 18.538], [3.132, 9.037, 21.982], [1.786, 10.355, 19.707], [8.876, 8.77, 14.678], [8.055, 0.286, 23.793], [5.349, 5.664, 14.948], [3.346, 3.807, 18.329], [10.172, 5.001, 17.575], [2.804, 7.284, 23.795], [3.131, 2.039, 21.981], [8.708, 0.2, 15.308], [8.381, 9.038, 21.982], [3.934, 6.23, 16.214], [2.805, 3.787, 23.796], [1.792, 4.289, 19.456], [9.495, 0.288, 22.269], [10.031, 9.49, 17.759], [5.818, 5.662, 19.697], [4.882, 2.501, 17.546], [4.245, 0.288, 22.269], [5.613, 0.292, 23.743], [0.41, 5.542, 21.788], [8.382, 2.039, 21.98], [5.613, 7.291, 23.745], [5.906, 8.856, 19.679], [0.41, 9.041, 21.786], [6.991, 7.194, 19.504], [4.512, 3.692, 20.063], [6.91, 5.536, 23.372], [5.66, 9.041, 21.787], [9.687, 0.163, 20.134], [9.708, 3.847, 20.081], [8.055, 3.786, 23.794], [5.982, 2.086, 19.596], [6.517, 2.375, 12.521], [8.002, 8.174, 12.963], [0.826, 4.757, 15.553], [9.768, 3.071, 15.509], [7.235, 1.718, 18.004], [2.022, 3.492, 14.102], [6.989, 0.228, 20.024], [4.517, 8.076, 15.38], [0.659, 2.136, 19.64], [4.546, 9.144, 18.074], [7.708, 9.153, 11.075], [6.937, 4.017, 19.179], [8.463, 3.501, 17.46], [5.664, 4.171, 13.436], [2.765, 4.531, 16.553], [8.542, 1.957, 13.917], [5.858, 7.394, 13.679], [2.066, 6.795, 15.67], [2.302, 2.026, 18.085], [0.234, 0.968, 16.154]]}, "structure_after_r2SCAN": {"cell_angstrom": [10.5, 10.5, 29.0], "elements": "O Si Si O O Si Si O O Si O O Si O O O O O Si O O O O O O O O O Si O O Si O O O Si Si O O O Si O O O Si O O Si O O Si Si Si O Si O O O O Si O O Si Si Si O Si Si O O O O O O Hf O Hf Hf O O O O Hf Hf O Hf O O O O O O Hf Hf O O Hf Hf O O Hf O O Hf Hf O O O O Hf Hf O O Hf O O Hf O O O O O Hf O O Hf O Hf O Hf O O O O Hf O O O Hf O O O O Hf O O Tb O O O O O Y O Tb O Y Tb O Tb Tb O O Tb", "tags": "01110100000101101000111101010101000000001111011110100011100101011101100111221122212122111222121122112212222111121121112212121211122222121122112111111111111111111111", "positions_angstrom": [[0.079, 10.281, 7.557], [5.495, 2.357, 15.766], [8.447, 4.557, 11.25], [0.931, 3.793, 9.758], [1.404, 2.57, 7.353], [6.869, 3.172, 9.082], [5.028, 10.358, 6.921], [2.867, 2.865, 5.243], [10.083, 4.404, 7.576], [9.795, 4.608, 5.965], [2.537, 8.238, 8.325], [9.931, 1.06, 9.779], [1.362, 2.436, 5.731], [7.564, 1.879, 9.772], [5.425, 3.088, 9.912], [9.0, 10.304, 5.398], [8.411, 0.572, 11.912], [5.268, 10.115, 8.5], [1.043, 3.939, 8.153], [8.203, 4.44, 5.614], [8.732, 9.213, 9.176], [4.314, 2.885, 14.697], [2.162, 5.215, 11.637], [1.067, 6.402, 9.762], [4.459, 1.349, 6.617], [3.223, 10.052, 10.202], [0.972, 0.906, 5.341], [5.539, 8.668, 10.794], [0.024, 10.211, 5.919], [3.94, 2.695, 12.176], [4.045, 9.175, 6.388], [5.304, 2.199, 11.318], [6.815, 3.069, 7.397], [0.403, 8.743, 5.398], [2.076, 5.134, 7.758], [9.358, 0.05, 8.609], [3.682, 5.298, 7.98], [0.218, 3.483, 5.204], [10.279, 6.094, 5.515], [7.656, 1.917, 5.278], [3.442, 6.116, 11.094], [0.554, 9.729, 14.521], [9.873, 5.358, 11.31], [1.631, 9.785, 12.239], [0.621, 7.326, 6.138], [3.866, 5.601, 9.585], [4.675, 5.952, 12.107], [4.81, 9.912, 10.056], [5.388, 0.642, 10.95], [2.228, 7.192, 5.927], [0.852, 5.135, 10.69], [4.264, 2.882, 6.089], [7.805, 0.562, 6.143], [8.265, 0.832, 7.688], [2.182, 9.081, 10.942], [9.053, 3.04, 11.595], [7.729, 4.429, 9.751], [6.435, 10.212, 6.139], [4.238, 3.925, 7.346], [1.198, 0.253, 13.405], [4.31, 6.599, 7.226], [7.492, 5.108, 12.404], [3.308, 7.849, 6.936], [3.067, 2.569, 13.641], [1.114, 7.756, 8.947], [0.841, 8.894, 10.048], [7.058, 3.302, 5.826], [8.81, 1.65, 10.787], [2.939, 7.678, 11.232], [5.545, 3.432, 5.209], [0.199, 7.421, 7.723], [6.76, 3.259, 15.268], [9.818, 7.496, 19.761], [5.648, 0.806, 15.366], [4.244, 4.015, 21.852], [0.362, 4.018, 23.327], [0.38, 9.171, 19.245], [3.183, 0.479, 17.984], [5.66, 5.77, 21.37], [3.13, 5.765, 21.564], [2.804, 0.514, 23.375], [1.301, 7.68, 18.104], [6.908, 2.264, 22.953], [0.23, 5.758, 19.08], [8.381, 5.766, 21.565], [6.909, 9.264, 22.953], [2.576, 1.027, 13.894], [4.458, 0.806, 19.576], [9.927, 7.499, 15.299], [8.053, 7.514, 23.377], [5.613, 4.018, 23.325], [5.657, 2.268, 21.367], [5.775, 9.494, 16.053], [1.659, 9.263, 22.954], [2.116, 10.162, 16.492], [4.585, 5.779, 17.647], [1.658, 5.764, 22.955], [4.245, 7.515, 21.854], [4.542, 7.56, 19.795], [7.133, 9.457, 17.516], [1.658, 2.264, 22.953], [0.363, 0.518, 23.326], [7.099, 8.399, 15.035], [9.496, 4.015, 21.853], [9.495, 7.517, 21.853], [0.362, 7.52, 23.329], [0.408, 2.269, 21.369], [0.09, 1.389, 13.374], [9.789, 1.982, 17.602], [1.018, 8.443, 16.233], [8.406, 0.406, 18.087], [3.131, 9.264, 21.565], [1.8, 10.64, 19.271], [8.907, 8.926, 14.444], [8.054, 0.514, 23.376], [5.382, 5.891, 14.741], [3.318, 4.019, 17.926], [10.195, 5.262, 17.216], [2.803, 7.512, 23.377], [3.13, 2.267, 21.564], [8.708, 0.362, 15.166], [8.38, 9.266, 21.565], [3.915, 6.486, 15.891], [2.804, 4.014, 23.378], [1.801, 4.48, 19.074], [9.494, 0.516, 21.852], [10.085, 9.69, 17.378], [5.801, 5.871, 19.306], [4.795, 2.509, 17.269], [4.244, 0.516, 21.852], [5.612, 0.519, 23.326], [0.41, 5.77, 21.37], [8.381, 2.266, 21.563], [5.612, 7.518, 23.328], [5.916, 9.067, 19.273], [0.409, 9.268, 21.369], [6.982, 7.389, 19.086], [4.485, 3.893, 19.66], [6.909, 5.764, 22.954], [5.659, 9.268, 21.37], [9.683, 0.372, 19.716], [9.699, 4.092, 19.642], [8.055, 4.014, 23.377], [5.986, 2.277, 19.216], [6.472, 2.474, 12.39], [8.095, 8.247, 12.73], [0.738, 5.076, 15.208], [9.713, 3.311, 15.233], [7.224, 1.936, 17.58], [1.922, 3.621, 13.891], [7.008, 0.449, 19.603], [4.53, 8.302, 14.983], [0.662, 2.356, 19.246], [4.565, 9.397, 17.673], [7.64, 9.28, 10.947], [6.907, 4.202, 18.816], [8.494, 3.756, 17.208], [5.636, 4.299, 13.321], [2.725, 4.817, 16.199], [8.446, 2.103, 13.824], [5.878, 7.547, 13.339], [2.081, 7.065, 15.275], [2.198, 2.254, 17.567], [0.375, 1.263, 15.878]]}, "notes_on_the_results": {"known_limit": "Where our DFT code holds a lanthanide's 4f shell in the core, it uses pslibrary's PAW files with an added f projector. That projector was set by agreement with VASP, so a repeat in VASP isn't wholly independent. "}, "run_times": ["melt and quench of 2 cells with the learned potential PET-MAD, 64 runs (164 atoms): 2,499 to 4,549 s each on 4 vCPUs (AMD EPYC, Intel Xeon).", "r²SCAN relaxation in our DFT code, 127 runs (164 atoms): 147 to 1,082 s each on 16 vCPUs (AMD EPYC, Intel Xeon).", "HSE06 single point in our DFT code, 4 runs (164 atoms): 562 to 1,181 s each on 16 vCPUs (AMD EPYC, Intel Xeon)."]}